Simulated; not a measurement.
{"formula": "Au2Sb3Xe2F19", "space_group": "P-1", "property": "Mössbauer parameters", "of": {"nucleus": "197Au"}, "method": {"name": "r²SCAN+rVV10", "program": "dft", "known_error": "Those of linear gold(I) were 11 to 38% too small, and those of square-planar gold(III) up to 1.9 mm/s off, most of all where the measured one is near zero."}, "notes": ["Spin–orbit coupling is left out, which can move the gradients at and beside Au, Sb and Xe. In our tests it moved some heavy elements' by next to nothing, and Bi's in Bi₂Se₃ by over half.", "Where the asymmetry is near 1, the signs and Vzz's axis say little.", "The line was fitted to shifts from −1.47 to +2.45 mm/s, so one outside that range may be further off."], "caution": "The crystal's structure or ground state is in some doubt; see the notes after the results.", "values": {"sites": {"Au": {"isomer_shift_mm_per_s": null, "quadrupole_splitting_mm_per_s": 2.38, "Vzz_1e21_V_per_m2": 19.8, "asymmetry": 0.92, "Vzz_axis": "towards a neighbouring F"}}}, "structure": {"cell": {"a": 6.37, "b": 8.586, "c": 9.074, "alpha": 98.62, "beta": 100.2, "gamma": 112.44}, "sites": [["Au", "2i", 0.0332, 0.7168, 0.6507], ["Sb", "1a", 0, 0, 0], ["Sb", "2i", 0.4729, 0.247, 0.6165], ["Xe", "2i", 0.2537, 0.6197, 0.8656], ["F", "1g", 0, 0.5, 0.5], ["F", "2i", 0.0311, 0.9523, 0.7898], ["F", "2i", 0.1419, 0.2413, 0.0206], ["F", "2i", 0.1577, 0.2408, 0.5479], ["F", "2i", 0.2269, 0.7442, 0.3121], ["F", "2i", 0.2941, 0.0003, 0.0738], ["F", "2i", 0.321, 0.004, 0.5822], ["F", "2i", 0.4006, 0.5081, 0.3487], ["F", "2i", 0.4249, 0.273, 0.816], ["F", "2i", 0.4886, 0.2297, 0.4101]], "relaxed_in": "r²SCAN+rVV10", "starting_structure": "a calculated one from the Materials Project"}, "ground_state": {"method": "r²SCAN+rVV10", "program": "dft", "energy_above_hull_meV_per_atom": 1, "magnetic_order": "none"}, "notes_on_the_results": {"notes": ["The parameters are for atoms at rest. Velocities are for the γ ray of 77.3 keV. The splitting has the sign of eQVzz, for the ground level's tabulated quadrupole moment Q of +547 mb (Stone, IAEA, INDC(NDS)-0833, 2021).", "At Au the isomer shift comes out as −5.47 mm/s.", "By Löwdin's projections in the DFT code, Au's d orbitals hold 9.36 electrons, and dxy + dx²−y² − (dxz + dyz)/2 − dz² is +0.36, with z along the axis of Vzz. These counts move charge from anions to cations, so they compare only between sites with like neighbours, and to about 0.03 electron. A positive imbalance makes Vzz more positive, but uneven p orbitals, which aren't counted, often outweigh it.", "The isomer shift is against a source in Pt, from the density at the nucleus by a straight line that is fitted to the measured shifts of 12 sites. It misses those by nearly a fifth of their range, so the shift isn't given as a value.", "The remaining notes are on the crystal's structure and ground state.", "In our tests on compounds of Rh, Ir, Pd, Pt or Au with oxygen or a halogen, so narrow a gap in r²SCAN+rVV10 was typically 45 to 65% narrower than HSE06's, which may itself be too wide."]}, "run_times": {"this_property": ["r²SCAN+rVV10 single point with electric field gradients (26 atoms, 96 k-points): 2.5 min on 4 vCPUs (Intel Xeon).", "r²SCAN+rVV10 single point (26 atoms, 96 k-points): 48 s on 16 vCPUs (AMD EPYC).", "Together these used 23 vCPU-minutes."]}}